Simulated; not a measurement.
{"formula": "YbCrTeO6", "space_group": "P-31c", "property": "electric field gradients and quadrupole couplings", "method": {"name": "r²SCAN+U (U = 1 eV on Cr)", "program": "dft", "known_error": "In our tests on 74 crystals, none a known magnet or with a U, 83 quadrupole couplings lay typically 10% from the measured ones, but small ones can be far off, and in four salts with nearly degenerate d orbitals Fe's Mössbauer splittings were mostly 1.6 to 3 times too large."}, "notes": ["The gradients are for atoms at rest. Vzz is the tensor's principal value of largest size. A coupling is the size of eQVzz/h, for the isotope's tabulated quadrupole moment Q (Stone, IAEA, INDC(NDS)-0833, 2021).", "Spin–orbit coupling is left out, which can move the gradients at and beside Yb and Te. In our tests it moved some heavy elements' by next to nothing, and Bi's in Bi₂Se₃ by over half.", "The remaining notes are on the crystal's structure and ground state.", "r²SCAN binds trivalent Yb too weakly, by about 0.6 eV for each Yb atom beyond its usual error, and divalent YbCl₂ by 0.4, in our tests against measurement. It also puts Yb's filled 4f levels too high, which narrows the gap of a compound of divalent Yb or closes it.", "Beside the open 4f shell of trivalent Ce, Eu or Yb, the gap in r²SCAN+U usually opens at the 4f levels, and was 4 to 8 times too narrow in our tests on five oxides.", "r²SCAN+U can choose the wrong magnetic order, or give one to a crystal that really has none."], "caution": "The crystal's structure or ground state is in some doubt; see the notes after the results.", "structure": {"cell": {"a": 5.104, "c": 9.589}, "sites": [["Yb", "2b", 0, 0, 0], ["Cr", "2c", "1/3", "2/3", 0.25], ["Te", "2d", "2/3", "1/3", 0.25], ["O", "12i", -0.0079, 0.3554, 0.139]], "relaxed_in": "r²SCAN+U (U = 1 eV on Cr)", "starting_structure": "a calculated one from the Open Quantum Materials Database"}, "values": {"sites": {"Yb": {"Vzz_1e21_V_per_m2": null}, "Cr": {"Vzz_1e21_V_per_m2": 0.76, "asymmetry": 0.06, "isotope": "53Cr", "quadrupole_coupling_size_MHz": 2.77, "highest_NQR_line_MHz": 1.39}, "Te": {"Vzz_1e21_V_per_m2": 3.23, "asymmetry": 0.26}, "O": {"Vzz_1e21_V_per_m2": 9.93, "asymmetry": 0.76, "Vzz_axis": "towards a neighbouring Te", "isotope": "17O", "quadrupole_coupling_size_MHz": 6.15, "highest_NQR_line_MHz": 1.69}}}, "ground_state": {"method": "r²SCAN+U", "program": "dft", "energy_above_hull_meV_per_atom": 0, "magnetic_order": "antiferromagnetic", "kind_of_order_is_decided_in_this_method": false}, "notes_on_the_results": {"notes": ["In 10²¹ V/m², Vzz comes out as −6.06 (asymmetry 0.15) at Yb. That isn't given as a value, since the f shell may be partly filled, and this calculation can't be relied on for which of its orbitals are filled.", "By Löwdin's projections, O's p orbital along the axis of Vzz holds 1.51 electrons, and the two across it 1.77 each on average. These counts move charge from anions to cations, so they compare only between sites with like neighbours, and to about 0.03 electron. In our tests such counts followed large changes of a gradient, but not always those of about 10%.", "The gradients are those of the magnetic state, whose order, uneven filling of the orbitals or slight distortion can give a site a gradient or an asymmetry that the structure's symmetry forbids. Where it makes a site's atoms differ, the largest is given. Vzz runs from +9.47 to +9.93 at O. An NQR line leaves out the hyperfine field of that order, which would split it.", "The remaining notes are on the crystal's structure and ground state.", "The magnetic order is undecided, since the states that were compared may fill their orbitals differently.", "The electrons with a U may settle in several states, and this is the lowest that a search found in this cell.", "The ground state's band edges weren't searched for again with spin–orbit coupling, so its gap with that may be too wide."]}, "run_times": {"this_property": ["r²SCAN+U single point with electric field gradients, with its SCF unconverged, 2 runs (36 atoms, 90 k-points, spin-polarised): 6.6 to 11 min each on 16 vCPUs (AMD EPYC).", "r²SCAN+U single point with electric field gradients (36 atoms, 90 k-points, spin-polarised): 9.8 min on 32 vCPUs (AMD EPYC).", "r²SCAN+U single point, with its SCF unconverged (36 atoms, 90 k-points, spin-polarised): 6.2 min on 16 vCPUs (AMD EPYC).", "r²SCAN+U single point (36 atoms, 90 k-points, spin-polarised): 9.2 min on 32 vCPUs (AMD EPYC).", "Together these used 16 vCPU-hours."]}}